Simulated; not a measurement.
{"material": "amorphous SiO₂/largely crystalline HfO₂ with an oxide layer of 75% Gd and 25% In", "family": "dipole layers between amorphous silica and largely crystalline hafnia", "design": {"dopant": "Gd", "codopant": "In", "share": 25}, "added_cations_1e14_per_cm2": {"Gd": 5.44, "In": 1.81}, "method": "Learned potentials made this structure. NEP89 quenched the two films, and PET-MAD relaxed them, and then, with every mass set to 25 u, melted the middle of the stack at 5000 K, held it at 3200 K for 4.5 ps, cooled it to 1400 K in 9 ps and then to 100 K, and relaxed it. r²SCAN in VASP at 420 eV (PAW, Γ point, dipole correction) then relaxed it for up to 12 steps, towards 0.12 eV/Å. Atoms tagged 0 stayed where the potentials put them, and those tagged 2 moved as one body. A threshold shift is the vacuum step of a blank, which is the same stack with a layer of HfO₂, less this stack's. The learned potential is poor for open 4f shells, so it melted Y in place of Gd, and only the DFT relaxation tells the two apart. There Gd is trivalent, with its 4f electrons held in the core, so their levels are left out of the gap. Our DFT code has no PAW file of Eu, Gd or Yb with 4f in the core, so VASP calculated these cells. The undoped ones are our DFT code's.", "check_against_measurements": "This method missed its check: for six elements, differences between mean shifts were 0.32 V off, where 0.25 was allowed and predicting no change gives 0.44. That supports a large change's direction, and not its size. The other quantities are unchecked. Measured with Gd alone, in other stacks: about −0.35 V from a cap of unknown dose, though +0.11 V without the gate's silicon overlayer (Caraveo-Frescas et al., Applied Physics Letters, 2012). No measured shift was compared for In.", "limits": "There is no silicon channel, gate metal or fixed charge, and the layer was put at the interface by hand. The potentials have no explicit long-range electrostatics. PET-MAD's energies favour large dipoles more than r²SCAN's do, so it probably exaggerates differences between layers. The slab's free faces can set its gap. The melt's height is fixed by an assumed volume for each oxide, which the added thickness mostly repeats.", "note": "This is one small glass. Its step scatters from glass to glass by 0.6 to 1.2 V, depending on the layer, so only the mean of many is a prediction. A state's shares are of its weight inside VASP's PAW spheres, and another division would give other shares.", "zero_of_the_shifts": "The blank only adds HfO₂ to HfO₂, which should shift nothing, yet its vacuum step lies 0.26 ± 0.05 V from that of the stack with no layer, for an unknown cause. So the zero of these shifts is unsure by about that much, and those from the blank were mostly more negative than the measured ones.", "threshold_shift_of_all_cells_V": {"mean": -0.324, "standard_error": 0.075, "cells": 127, "mean_from_the_stack_with_no_layer": -0.064}, "r2SCAN": {"vacuum_step_hafnia_less_silica_eV": -1.86, "slab_gap_eV": 4.255, "highest_filled_state_shares": {"Si": 0.01, "O": 0.97, "Hf": 0.0, "In": 0.02, "Gd": 0.0}, "lowest_empty_state_shares": {"Si": 0.05, "O": 0.37, "Hf": 0.16, "In": 0.3, "Gd": 0.11}, "threshold_shift_V": 0.442, "largest_force_left_eV_per_angstrom": 0.22, "dopants": {"Gd": {"effective_coordination_number": 5.63, "oxygen_bond_angstrom": 2.301, "share_of_its_oxygens_on_Si": 0.38, "share_of_its_oxygens_on_Hf": 0.67}, "In": {"effective_coordination_number": 4.42, "oxygen_bond_angstrom": 2.102, "share_of_its_oxygens_on_Si": 0.9, "share_of_its_oxygens_on_Hf": 0.2}}, "Si_O_Si_bridges": 41, "oxygens_on_one_Si": 14, "O_O_bonds": 0}, "structure_from_the_learned_potentials": {"cell_angstrom": [10.5, 10.5, 29.0], "elements": "Si O O Si Si Si Si O O Si Si O Si O O O O O O Si O O Si O O O O Si O Si O Si O O O O O O Si O O O Si O Si O Si Si O Si O Si Si O O Si O O O O O O O Si O Si O O O O O O O O O Hf Hf Hf O O O Hf O Hf O Hf O Hf Hf Hf O O O Hf O O Hf Hf O O Hf Hf O O O Hf O O Hf O O Hf O O O O O Hf Hf O O Hf O O Hf O O Hf Hf O O O O O O O O O O O Hf O O O O O In In Gd O O Gd O Gd O O Gd O O O O O Gd Gd", "tags": "00011000001101010111011001100101111101110100111110001101111001001010101012121222221222212211211211212121112211121121212211221222211121121121112211111111111111111111", "positions_angstrom": [[0.76, 0.581, 5.83], [4.452, 4.374, 7.996], [8.65, 3.185, 6.719], [5.179, 0.932, 12.955], [9.837, 5.224, 10.318], [4.683, 7.5, 6.53], [5.706, 1.906, 5.923], [0.191, 9.733, 6.537], [2.17, 0.05, 5.178], [8.631, 1.666, 6.13], [6.14, 7.211, 10.396], [4.559, 7.534, 10.263], [9.533, 9.768, 7.68], [0.185, 4.148, 14.601], [4.379, 6.017, 5.917], [3.527, 3.753, 10.586], [1.183, 1.844, 6.756], [2.544, 1.262, 11.606], [8.624, 5.194, 11.518], [8.058, 0.959, 12.773], [5.341, 3.475, 5.658], [5.777, 10.266, 9.326], [7.455, 5.751, 12.548], [3.704, 10.429, 7.433], [3.813, 7.754, 7.886], [5.263, 10.134, 11.974], [10.173, 6.768, 9.86], [9.352, 4.511, 7.323], [2.787, 3.875, 6.019], [0.166, 5.677, 15.225], [4.206, 8.718, 5.539], [5.548, 5.048, 14.909], [10.272, 9.504, 9.119], [8.045, 6.989, 13.44], [6.628, 1.086, 13.709], [7.588, 0.56, 11.259], [7.197, 1.58, 5.38], [6.97, 8.536, 10.841], [3.218, 4.337, 9.107], [6.224, 6.138, 11.584], [8.646, 0.603, 7.373], [6.732, 4.793, 13.712], [1.56, 3.396, 6.967], [2.054, 3.38, 8.512], [3.228, 7.369, 9.335], [9.22, 5.621, 15.959], [0.32, 8.294, 10.112], [3.706, 2.189, 10.935], [1.949, 8.227, 9.81], [7.62, 7.162, 7.678], [9.89, 1.242, 5.137], [4.726, 0.668, 8.463], [6.398, 10.033, 10.807], [4.986, 2.191, 11.944], [8.622, 8.436, 7.675], [2.343, 0.925, 13.204], [6.968, 6.696, 9.099], [3.887, 1.493, 9.513], [3.864, 0.796, 13.881], [9.582, 4.357, 8.919], [0.354, 4.46, 6.688], [10.479, 8.715, 11.597], [4.675, 0.869, 5.203], [4.265, 4.461, 6.372], [1.724, 2.365, 13.662], [3.661, 10.243, 5.808], [2.714, 5.842, 9.316], [8.454, 5.859, 7.094], [0.531, 4.464, 11.1], [5.608, 1.663, 7.54], [8.884, 2.312, 12.87], [6.298, 7.531, 6.791], [5.006, 5.267, 20.099], [6.692, 1.672, 23.861], [7.733, 1.637, 19.814], [5.254, 1.671, 22.335], [6.304, 1.713, 18.346], [0.01, 5.166, 22.331], [6.366, 10.42, 22.048], [9.137, 5.165, 23.799], [3.841, 6.926, 21.855], [0.004, 1.671, 22.332], [10.096, 3.61, 18.044], [5.252, 8.672, 22.341], [3.839, 10.424, 21.852], [7.84, 10.42, 23.433], [9.099, 3.411, 21.848], [3.677, 6.916, 19.748], [7.842, 6.919, 23.433], [7.843, 3.416, 23.431], [6.75, 1.745, 16.37], [5.048, 10.472, 18.242], [3.881, 8.676, 23.813], [1.035, 5.179, 18.537], [6.443, 8.949, 16.278], [9.092, 6.921, 21.848], [3.801, 10.472, 19.808], [8.964, 10.425, 19.675], [1.44, 8.671, 23.86], [2.291, 3.624, 18.003], [2.59, 6.921, 23.437], [8.871, 3.43, 19.747], [6.375, 3.419, 22.04], [2.577, 1.551, 19.625], [5.022, 3.42, 18.249], [3.604, 3.392, 19.675], [1.126, 3.419, 22.04], [6.698, 5.167, 23.861], [7.744, 0.032, 15.789], [8.686, 10.25, 13.649], [7.698, 5.206, 19.914], [2.591, 3.419, 23.434], [7.542, 3.497, 18.149], [10.233, 8.655, 20.209], [1.119, 6.921, 22.047], [1.426, 10.217, 13.666], [1.117, 10.422, 22.046], [8.808, 6.946, 19.731], [2.587, 10.422, 23.437], [9.133, 8.671, 23.803], [2.291, 6.817, 18.251], [6.299, 8.753, 18.347], [3.882, 1.671, 23.809], [3.848, 3.417, 21.851], [6.273, 5.156, 18.41], [6.367, 6.922, 22.049], [1.446, 5.168, 23.86], [0.004, 8.672, 22.333], [5.259, 5.168, 22.336], [2.523, 8.879, 19.67], [1.849, 8.799, 16.624], [10.462, 10.266, 18.179], [9.089, 10.422, 21.846], [7.418, 6.939, 18.049], [5.028, 8.608, 20.15], [6.693, 8.67, 23.863], [10.238, 6.886, 18.291], [9.33, 1.304, 15.996], [1.44, 1.674, 23.861], [10.194, 1.705, 20.165], [0.971, 8.505, 18.445], [2.473, 5.129, 20.028], [3.886, 5.17, 23.805], [9.133, 1.666, 23.806], [7.731, 8.716, 19.848], [6.55, 4.945, 16.249], [9.703, 8.333, 13.388], [0.139, 3.32, 12.681], [2.344, 3.35, 15.582], [9.125, 8.846, 15.627], [0.488, 6.918, 14.27], [0.515, 10.307, 15.619], [1.761, 1.431, 16.333], [7.572, 7.127, 15.707], [1.493, 5.513, 16.241], [7.678, 10.389, 17.976], [8.478, 3.377, 16.137], [5.077, 6.607, 15.001], [10.246, 5.115, 20.189], [5.03, 1.706, 20.214], [4.283, 4.082, 14.965], [4.837, 6.981, 18.006], [3.229, 7.142, 16.254], [0.922, 1.806, 18.248]]}, "structure_after_r2SCAN": {"cell_angstrom": [10.5, 10.5, 29.0], "elements": "Si O O Si Si Si Si O O Si Si O Si O O O O O O Si O O Si O O O O Si O Si O Si O O O O O O Si O O O Si O Si O Si Si O Si O Si Si O O Si O O O O O O O Si O Si O O O O O O O O O Hf Hf Hf O O O Hf O Hf O Hf O Hf Hf Hf O O O Hf O O Hf Hf O O Hf Hf O O O Hf O O Hf O O Hf O O O O O Hf Hf O O Hf O O Hf O O Hf Hf O O O O O O O O O O O Hf O O O O O In In Gd O O Gd O Gd O O Gd O O O O O Gd Gd", "tags": "00011000001101010111011001100101111101110100111110001101111001001010101012121222221222212211211211212121112211121121212211221222211121121121112211111111111111111111", "positions_angstrom": [[0.76, 0.581, 5.83], [4.452, 4.374, 7.996], [8.65, 3.185, 6.719], [5.228, 1.02, 12.923], [9.957, 5.268, 10.259], [4.683, 7.5, 6.53], [5.706, 1.906, 5.923], [0.191, 9.733, 6.537], [2.17, 0.05, 5.178], [8.631, 1.666, 6.13], [6.215, 7.245, 10.428], [4.614, 7.461, 10.28], [9.533, 9.768, 7.68], [0.476, 4.392, 14.537], [4.379, 6.017, 5.917], [3.545, 3.819, 10.572], [1.183, 1.844, 6.756], [2.545, 1.35, 11.558], [8.806, 5.264, 11.499], [8.088, 1.102, 12.756], [5.341, 3.475, 5.658], [5.776, 10.297, 9.35], [7.737, 5.914, 12.559], [3.704, 10.429, 7.433], [3.813, 7.754, 7.886], [5.33, 10.18, 12.004], [10.28, 6.801, 9.767], [9.352, 4.511, 7.323], [2.787, 3.875, 6.019], [0.518, 5.906, 15.22], [4.206, 8.718, 5.539], [5.946, 5.229, 14.93], [10.316, 9.525, 9.087], [8.396, 7.148, 13.399], [6.658, 1.293, 13.649], [7.622, 0.653, 11.247], [7.197, 1.58, 5.38], [7.02, 8.604, 10.81], [3.208, 4.365, 9.089], [6.422, 6.264, 11.687], [8.646, 0.603, 7.373], [7.129, 4.929, 13.769], [1.56, 3.396, 6.967], [2.054, 3.38, 8.512], [3.274, 7.371, 9.346], [9.599, 5.85, 15.996], [0.398, 8.328, 10.062], [3.721, 2.254, 10.884], [2.034, 8.279, 9.823], [7.62, 7.162, 7.678], [9.89, 1.242, 5.137], [4.726, 0.668, 8.463], [6.448, 10.094, 10.812], [4.999, 2.246, 11.883], [8.622, 8.436, 7.675], [2.377, 1.003, 13.138], [7.004, 6.707, 9.118], [3.892, 1.534, 9.482], [3.893, 0.889, 13.833], [9.582, 4.357, 8.919], [0.354, 4.46, 6.688], [10.528, 8.755, 11.53], [4.675, 0.869, 5.203], [4.265, 4.461, 6.372], [1.766, 2.422, 13.665], [3.661, 10.243, 5.808], [2.696, 5.868, 9.279], [8.454, 5.859, 7.094], [0.675, 4.519, 11.022], [5.608, 1.663, 7.54], [8.986, 2.419, 12.855], [6.298, 7.531, 6.791], [5.511, 5.493, 20.093], [7.196, 1.898, 23.827], [8.242, 1.858, 19.79], [5.758, 1.897, 22.301], [6.788, 1.936, 18.352], [0.514, 5.393, 22.297], [6.871, 10.646, 22.014], [9.641, 5.391, 23.765], [4.345, 7.153, 21.822], [0.508, 1.897, 22.298], [10.586, 3.838, 18.041], [5.756, 8.898, 22.307], [4.343, 10.65, 21.819], [8.344, 10.646, 23.399], [9.603, 3.637, 21.814], [4.174, 7.126, 19.722], [8.346, 7.145, 23.399], [8.347, 3.642, 23.397], [7.162, 1.941, 16.355], [5.544, 10.7, 18.243], [4.385, 8.902, 23.779], [1.515, 5.386, 18.526], [6.854, 9.181, 16.313], [9.597, 7.147, 21.814], [4.312, 10.693, 19.796], [9.452, 10.645, 19.657], [1.944, 8.898, 23.826], [2.788, 3.854, 17.995], [3.094, 7.147, 23.404], [9.364, 3.653, 19.719], [6.88, 3.645, 22.006], [3.112, 1.773, 19.619], [5.522, 3.639, 18.269], [4.098, 3.625, 19.66], [1.63, 3.645, 22.006], [7.202, 5.393, 23.827], [8.126, 0.235, 15.782], [8.689, 10.391, 13.659], [8.211, 5.419, 19.894], [3.096, 3.645, 23.4], [8.023, 3.705, 18.14], [10.743, 8.873, 20.195], [1.623, 7.147, 22.013], [1.461, 10.275, 13.579], [1.621, 10.648, 22.013], [9.294, 7.165, 19.71], [3.092, 10.648, 23.403], [9.637, 8.897, 23.769], [2.76, 7.017, 18.253], [6.794, 8.98, 18.366], [4.387, 1.898, 23.775], [4.352, 3.644, 21.818], [6.762, 5.371, 18.416], [6.872, 7.148, 22.015], [1.95, 5.394, 23.826], [0.508, 8.898, 22.299], [5.763, 5.394, 22.302], [3.049, 9.101, 19.634], [2.31, 8.98, 16.64], [10.943, 10.454, 18.174], [9.593, 10.648, 21.812], [7.882, 7.168, 18.075], [5.538, 8.833, 20.132], [7.197, 8.896, 23.829], [10.725, 7.104, 18.292], [9.727, 1.496, 15.953], [1.944, 1.9, 23.828], [10.681, 1.915, 20.164], [1.473, 8.703, 18.472], [2.98, 5.352, 20.01], [4.39, 5.396, 23.771], [9.637, 1.892, 23.772], [8.245, 8.942, 19.849], [6.919, 5.13, 16.288], [10.048, 8.609, 13.437], [0.234, 3.456, 12.651], [2.669, 3.533, 15.457], [9.511, 9.079, 15.598], [0.851, 7.169, 14.305], [0.91, 10.47, 15.702], [2.231, 1.612, 16.316], [7.914, 7.329, 15.658], [1.85, 5.683, 16.23], [8.154, 10.603, 17.983], [8.87, 3.585, 16.062], [5.555, 6.813, 14.975], [10.752, 5.332, 20.176], [5.551, 1.916, 20.198], [4.64, 4.319, 14.979], [5.314, 7.174, 18.004], [3.648, 7.289, 16.205], [1.428, 2.037, 18.262]]}, "run_times": ["melt and quench of 2 cells with the learned potential PET-MAD, 64 runs (164 atoms): 2,525 to 8,018 s each on 4 vCPUs (AMD EPYC, Intel Xeon).", "r²SCAN relaxation in VASP, 128 runs (164 atoms): 1,011 to 12,956 s each on 16 vCPUs (AMD EPYC, Intel Xeon).", "HSE06 single point in VASP, 4 runs (164 atoms): 1,352 to 2,880 s each on 16 vCPUs (AMD EPYC)."]}